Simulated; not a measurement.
{"formula": "CuAu4Zn2Al", "space_group": "R-3m", "property": "relaxed structure and formation energy", "method": {"name": "r²SCAN", "program": "our DFT code", "known_error": "On alloys and other crystals with few anions or none in our tests, it missed measured formation enthalpies by 0.05 eV per atom and volumes by 1.5% on average. Its competing phases and elements may have used any of our builds. Put on one zero, their energies agreed within 0.13 meV per atom in nine of ten, but about one magnetic run in fifty ended in another state."}, "notes": ["A learned potential took the relaxation's first steps, and DFT finished it. No distortion of lower symmetry was looked for, except any that an order of spins or orbitals brings, so the crystal may be unstable against one.", "The values with spin–orbit coupling rest on a further run, with no atom moved. All the others leave it out. In our tests on six compounds, our DFT code and VASP differed by 0.01 eV per atom on average in the coupling's effect on the formation energy.", "The hull is built from a list of measured and predicted phases of these elements, in the same method. Most of those were relaxed by a learned potential and then loosely by DFT, which in a few left the potential's cell as it was.", "In our tests the cohesive energies of 22 transition metals missed by 0.4 eV per atom on average, and a compound carries its elements' errors in proportion.", "The states at the Fermi level are averaged over about 0.1 eV.", "A label such as Au1 counts that element's sites, in the structure's order.", "The formation energy is relative to fcc Cu, fcc Au, hcp Zn and fcc Al.", "Our list of phases has no other structure of this formula, so none was compared."], "values": {"formation_energy_eV_per_atom": -0.223, "energy_above_hull_meV_per_atom": 23, "cohesive_energy_eV_per_atom": 3.24, "band_gap_eV": 0.0, "states_at_fermi_level_per_eV_per_atom": 0.24, "unenhanced_sommerfeld_coefficient_mJ_per_K2_per_mol_of_atoms": 0.58, "density_g_per_cm3": 13.59, "volume_Å3_per_atom": 15.41, "magnetic_order": "none", "formation_energy_with_spin_orbit_eV_per_atom": -0.235, "band_gap_with_spin_orbit_eV": 0.0, "states_at_fermi_level_with_spin_orbit_per_eV_per_atom": 0.25, "dimensions_of_bonding": 3, "is_polar": false, "nearest_neighbours_Å": {"Au–Zn": 2.67, "Au–Al": 2.68, "Cu–Au": 2.73}, "neighbours": {"Cu": "8 Au (6 at 2.73 and 2 at 2.76 Å) and 6 Zn at 3.08 Å", "Au1": "3 Al at 2.70 Å, 1 Cu at 2.76 Å, 4 Zn (3 at 2.76 and 1 at 2.77 Å) and 6 Au (3 at 3.09 and 3 at 3.13 Å)", "Au2": "4 Zn at 2.67 Å, 1 Al at 2.68 Å, 3 Cu at 2.73 Å and 6 Au (3 at 3.13 and 3 at 3.19 Å)", "Zn": "8 Au (4 at 2.67, 3 at 2.76 and 1 at 2.77 Å), 3 Cu at 3.08 Å and 3 Al at 3.19 Å", "Al": "8 Au (2 at 2.68 and 6 at 2.70 Å) and 6 Zn at 3.19 Å"}, "lowest_mixture_of_other_formulas": [{"formula": "AuZn", "space_group": "P2_13", "share_of_atoms": 0.45, "formation_energy_eV_per_atom": -0.232, "structure_is_by_analogy": true}, {"formula": "CuAu4Al2", "space_group": "R-3m", "share_of_atoms": 0.35, "formation_energy_eV_per_atom": -0.293, "structure_is_from": "Alexandria"}, {"formula": "Cu2AuAl", "space_group": "Pmmn", "share_of_atoms": 0.1, "formation_energy_eV_per_atom": -0.245, "structure_is_by_analogy": true}, {"formula": "CuAu2Zn", "space_group": "Fm-3m", "share_of_atoms": 0.1, "formation_energy_eV_per_atom": -0.153, "structure_is_from": "the Materials Project"}], "energy_above_that_mixture_meV_per_atom": 23}, "structure": {"cell": {"a": 4.43, "c": 21.767}, "sites": [["Cu", "3a", 0, 0, 0], ["Au", "6c", 0, 0, 0.1268], ["Au", "6c", 0, 0, 0.3771], ["Zn", "6c", 0, 0, 0.2543], ["Al", "3b", 0, 0, 0.5]], "relaxed_in": "r²SCAN", "before_relaxation": {"source": "a calculated one from the Alexandria database", "space_group": "R-3m", "cell": {"a": 4.486, "c": 22.1}, "sites": [["Cu", "3a", 0, 0, 0], ["Au", "6c", 0, 0, 0.1272], ["Au", "6c", 0, 0, 0.3778], ["Zn", "6c", 0, 0, 0.255], ["Al", "3b", 0, 0, 0.5]]}}, "notes_on_the_results": {"notes": ["The AuZn in the mixture lies 10 meV per atom below a measured form, which is in space group Pm-3m (COD 1510322).", "No lower state came from starting with parallel spins."]}, "run_times": {"relaxation_and_ground_state": ["The learned potential PET-MAD, first guess at the structure, which DFT may not use (8 atoms): 17 s on 4 vCPUs (AMD EPYC).", "Our DFT code, r²SCAN single point, 5 runs (8 atoms): from 7 s (256 k-points, light settings) to 15 s (864 k-points) on 4 vCPUs (AMD EPYC), summing to 52 s.", "Our DFT code, r²SCAN relaxation (8 atoms, 338 k-points, 5 steps): 19 s on 4 vCPUs (AMD EPYC).", "Our DFT code, r²SCAN single point with band energies (8 atoms, 392 k-points, bands at 180 k-points): 21 s on 4 vCPUs (AMD EPYC).", "Our DFT code, r²SCAN single point with density of states (8 atoms, 196 k-points, 1,568-point k-mesh for the density of states): 17 s on 4 vCPUs (AMD EPYC).", "Our DFT code, r²SCAN+SOC single point with density of states (8 atoms, 196 k-points, 1,568-point k-mesh for the density of states): 13 s on 16 vCPUs (AMD EPYC).", "Together these used 12 vCPU-minutes."]}}